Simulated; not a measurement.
{"formula": "Mn3Sn2Se2", "space_group": "R-3m", "property": "plasma frequency and Fermi velocity", "method": {"name": "r²SCAN", "program": "The DFT code and BoltzTraP2 26.3.1", "known_error": "In our tests on 28 metals, its plasma frequencies missed the measured ones by 13% in the median and were mostly too high, most of all in the magnets Fe and FeSn, at 1.7 and 2.6 times the measured."}, "notes": ["BoltzTraP2 interpolated the bands from 1098 irreducible k-points. The sums over the Fermi surface are at 300 K, without spin–orbit coupling, averaged over magnetic domains. The plasma frequency is Drude's, unscreened. All electrons are taken to have one mean free path λ, which isn't calculated. Correlations that make electrons heavier are left out.", "These are the figures of the magnetic order that is given, and can change much with that order.", "The remaining notes are on the crystal's structure and ground state.", "r²SCAN can give a metal moments that are too large, or that the real one lacks, and can choose the wrong order.", "r²SCAN's large moments on Mn made several metals' volumes over 5% too large in our tests."], "caution": "The crystal's structure or ground state is in some doubt; see the notes after the results.", "structure": {"cell": {"a": 5.943, "c": 14.131}, "sites": [["Mn", "9d", 0.5, 0, 0.5], ["Sn", "3a", 0, 0, 0], ["Sn", "3b", 0, 0, 0.5], ["Se", "6c", 0, 0, 0.2886]], "relaxed_in": "r²SCAN", "starting_structure": "a calculated one from the Open Quantum Materials Database"}, "values": {"plasma_frequency_eV": 3.57, "rms_fermi_velocity_1e5_m_per_s": 4.85, "resistivity_times_mean_free_path_1e-16_ohm_m2": 20.7, "lowest_plasma_frequency_eV": 2.9, "highest_plasma_frequency_eV": 3.86, "resistivity_times_mean_free_path_along_best_axis_1e-16_ohm_m2": 18.2, "resistivity_times_mean_free_path_along_worst_axis_1e-16_ohm_m2": 28.6, "spin_polarisation_of_current_percent": 30}, "ground_state": {"method": "r²SCAN", "program": "dft", "energy_above_hull_meV_per_atom": 238, "magnetic_order": "ferrimagnetic"}, "notes_on_the_results": {"notes": ["The plasma frequency is 3.86 eV in the ab plane and 2.90 along c, with a root mean square of 3.57.", "The resistivity times λ is 18.2 × 10⁻¹⁶ Ω m² in the ab plane and 28.6 along c, with a harmonic mean of 20.7.", "The mean plasma frequency is 2.88 eV for the majority spin and 2.11 eV for the minority spin, which add in squares. In these sums the two spins have 0.18 and 0.24 states per eV and atom, with root-mean-square velocities of 5.96 and 3.80 × 10⁵ m/s. With one relaxation time, the current's spin polarisation is 30%, in favour of the majority spin.", "The remaining notes are on the crystal's structure and ground state.", "In its magnetic order, a distortion strains the crystal by up to 0.8%, which is averaged out in the structure that is given."]}, "run_times": {"this_property": ["r²SCAN single point with band energies, 6 runs (7 atoms, 600 k-points, spin-polarised): from 21 s (bands at 150 k-points) to 39 s (bands at 549 k-points) on 16 vCPUs (AMD EPYC), summing to 3.1 min.", "BoltzTraP2, band interpolation and Boltzmann transport, 3 runs (7 atoms, 8 bands): from 5 s (150 irreducible k-points) to 11 s (1,098 irreducible k-points) on 4 vCPUs (AMD EPYC), summing to 23 s.", "Together these used 52 vCPU-minutes."]}}